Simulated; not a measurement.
{"reaction": "SiH2I2 → SiHI + HI", "what": "Reductive elimination of H–I from diiodosilane, in the gas", "about": "Each species is calculated as one uncharged molecule in vacuum, in its lowest form found, whatever its form in a real solid, liquid or vapour. Molecules are chosen to fill series, and some have never been made.", "series": ["Reductive elimination of H–X from SiH2X2, in the gas"], "method": {"program": "The DFT code, in Gaussian basis sets, with all electrons and scalar relativity (X2C).", "structures": "Shapes, conformers and spins were searched with the learned potential OrbMol-v2. The lowest few of each spin were then relaxed in PBE0-D3(BJ), which also gave the harmonic vibrations. That used x2c-TZVPPall on C and H, and the energies' basis on other atoms.", "energies": "Single points on those structures, each with a search for lower electronic states, in x2c-TZVPPall (quadruple zeta from K on) with added diffuse functions, and with no counterpoise correction. Open shells are unrestricted, and so is a singlet where that lowers it. Each species has the spin that is lowest in ωB97M-V, which is the main method. ωB97M(2) is a double hybrid.", "CCSD(T)": "On restricted Hartree–Fock orbitals, in x2c-TZVPPall, plus MP2's change on going to x2c-QZVPPall with added diffuse functions. Hf to Hg instead have cc-pwCVTZ-PP and cc-pwCVQZ-PP, with core potentials. The valence is correlated, with any shells just under it, and the rest is frozen. It isn't extrapolated to a complete basis.", "thermal_terms": "An ideal gas at 1 bar, of rigid rotors with PBE0-D3(BJ)'s unscaled harmonic vibrations. The entropy of modes under about 100 cm⁻¹ is damped by Grimme's formula. Only one conformer counts, so entropies and free energies of floppy molecules are rough. All the methods share these terms, and the spin–orbit shift.", "charges_and_bond_orders": "Intrinsic charges and spin populations come from the DFT code's own form of intrinsic atomic orbitals, and bond orders are Wiberg–Mayer indices in similar orbitals.", "spin_orbit_coupling": "Its shift is that of self-consistent two-component PBE0, in a triple-zeta basis with spin–orbit core potentials on heavy atoms. A light degenerate radical has its first-order lowering instead, and a free F, Cl or Br atom has its hydride's shift plus that lowering (an atom's from the DFT code's built-in PBE atom)."}, "check_against_measurements": "On 16 measured enthalpies of reductive elimination (of H2, CH4, SiH4 or a halogen, mostly from groups 13 and 14), ωB97M-V is off by a mean of 11 kJ/mol (3.7%), and passes the marks that were set beforehand. Its changes between like molecules are 14% off, and 16 of the 16 clear ones have the right sign. The other methods' mean errors are PBE0-D3(BJ) 2.6% on 17, r²SCAN-D4 5.1% on 17, ωB97M(2) 2.3%, CCSD(T) 2.1% on 17. Cases that the two ωB97M functionals were probably fitted to don't count for those.", "check_of_the_search": "Of 139 random reactions that were searched again, with 2.5 times the effort and other random starts, 0 of 263 species and 2 of 32 saddles came out over 4 kJ/mol lower. The largest fall in a barrier was 41 kJ/mol (13%). The reaction enthalpies moved by a mean of 0.1 kJ/mol (0.04%). That leaves out 1 whose repeat hadn't ended.", "products_less_reactants": {"enthalpy_at_298_K_kJ_per_mol": {"ωB97M-V": 246.5, "PBE0-D3(BJ)": 262.7, "r²SCAN-D4": 266.3, "ωB97M(2)": 253.2, "CCSD(T)": 249.5}, "agreement": "The 5 values agree on its sign. They span 20 kJ/mol, or 8% of ωB97M-V's.", "its_parts_kJ_per_mol": {"ωB97M-V electronic energy": 258.9, "spin–orbit shift": -0.8, "PBE0-D3(BJ) zero-point energy": -16.4, "heating to 298 K": 4.8}, "PBE0-D3(BJ)_entropy_at_298_K_J_per_mol_K": 152, "ωB97M-V_Gibbs_energy_at_1_bar_kJ_per_mol": {"298 K": 201, "500 K": 170, "700 K": 139}, "D3(BJ)_dispersion's_part_of_PBE0's_value_kJ_per_mol": 8.3}, "barrier": {"path": "One step, in the reactant's spin, in which a hydrogen moves from the centre to the ligand, which leaves. No other mechanism was searched, and one may be faster.", "search": "It's the lowest found in 16 tries with the learned potential OrbMol-v2, refined in ωB97M-V. It was followed downhill to both sides in ωB97M-V too.", "check_against_measurements": "This reaction counts as unchecked, as the check had too few cases like it. A check on 9 measured activation energies (of β-hydride elimination from alkyls of B, Al and Ga, and of the decay of SiH4, Si2H6 and GeH4) missed its marks, as only 5 gave a saddle in PBE0. With ωB97M-V added for such saddles, 9 of the same cases give one, and ωB97M-V is off by a mean of 10 kJ/mol (6.3%), and most on Si2H6, whose saddle lies under its products. Its changes between like molecules are 83% off, and too few are clear for a verdict.", "notes": ["PBE0-D3(BJ) gave no saddle here that could be followed down to both sides, so for this barrier the structures and vibrations of the saddle and the reactants are ωB97M-V's.", "In enthalpy the saddle lies below the separate products, so parting those takes more than this barrier."], "from_the_separate_reactants_to_the_saddle_without_tunnelling": {"enthalpy_at_298_K_kJ_per_mol": {"ωB97M-V": 241.0, "PBE0-D3(BJ)": 224.8, "r²SCAN-D4": 220.5, "ωB97M(2)": 245.8, "CCSD(T)": 237.0}, "agreement": "The 5 values agree on its sign. They span 25 kJ/mol, or 11% of ωB97M-V's.", "its_parts_kJ_per_mol": {"ωB97M-V electronic energy": 255.8, "spin–orbit shift": -1.5, "ωB97M-V zero-point energy": -13.6, "heating to 298 K": 0.4}, "ωB97M-V_entropy_at_298_K_J_per_mol_K": 16, "ωB97M-V_Gibbs_energy_at_1_bar_kJ_per_mol": {"298 K": 236, "500 K": 233, "700 K": 230}, "D3(BJ)_dispersion's_part_of_PBE0's_value_kJ_per_mol": -0.7}, "saddle_in_ωB97M-V_with_PBE0's_charges_and_orders": {"imaginary_wavenumber_cm⁻¹": 338, "breaking": [{"bond": "Si–H", "length_Å": 1.745, "order": 0.46}, {"bond": "Si–I", "length_Å": 3.004, "order": 0.58}], "forming": [{"bond": "I–H", "length_Å": 1.782, "order": 0.5}], "moving_hydrogen's_intrinsic_charge_e": 0.02, "centre's_intrinsic_charge_e": 0.26, "atoms_Å": "Si 0.000 0.000 0.000; H 0.228 -1.164 -0.908; H -1.038 1.123 -0.839; I -1.039 -1.114 1.924; I -2.433 0.433 -1.708"}}, "rates": {"method": "Transition-state theory for this one path, with no tunnelling or recrossing. It's capped where the step or its reverse would outrun the collisions of hard spheres 5 Å across. It's the forward rate alone, in the high-pressure limit, so a small molecule at a reactor's pressure can be far slower, and a surface far faster. The rates aren't checked against measurements, and an error of 10 kJ/mol changes one 8-fold at 300 °C. The methods share their entropies, whose error can be tenfold too, and isn't in the spread.", "200 °C": {"log10_of_the_rate_per_s": {"ωB97M-V": -12.8, "PBE0-D3(BJ)": -11.3, "r²SCAN-D4": -11.7, "ωB97M(2)": -13.3, "CCSD(T)": -12.3}, "spread_across_methods_in_powers_of_ten": 2.0, "in_ωB97M-V": {"set_by": "the saddle", "ΔH_kJ_per_mol": 241, "log10_of_the_prefactor_of_exp(−ΔH/RT)_per_s": 13.8}}, "300 °C": {"log10_of_the_rate_per_s": {"ωB97M-V": -8.1, "PBE0-D3(BJ)": -6.6, "r²SCAN-D4": -6.6, "ωB97M(2)": -8.5, "CCSD(T)": -7.7}, "spread_across_methods_in_powers_of_ten": 1.9, "in_ωB97M-V": {"set_by": "the saddle", "ΔH_kJ_per_mol": 241, "log10_of_the_prefactor_of_exp(−ΔH/RT)_per_s": 13.9}}, "400 °C": {"log10_of_the_rate_per_s": {"ωB97M-V": -4.8, "PBE0-D3(BJ)": -3.5, "r²SCAN-D4": -3.2, "ωB97M(2)": -5.1, "CCSD(T)": -4.4}, "spread_across_methods_in_powers_of_ten": 2.0, "in_ωB97M-V": {"set_by": "the saddle", "ΔH_kJ_per_mol": 241, "log10_of_the_prefactor_of_exp(−ΔH/RT)_per_s": 13.9}}}, "species": [{"species": "SiH2I2", "name": "diiodosilane", "formula": "H2I2Si", "spin": "singlet", "starts_relaxed": {"by the learned potential": 16, "by DFT, until clearly higher": 3}, "in_PBE0-D3(BJ)": {"bonds_to_the_centre": [{"ligand": "H", "count": 2, "distances_Å": {"Si–H": 1.477}, "bond_order": 0.91, "relaxed_force_constant_N_per_m": 291, "ligand's_intrinsic_charge_e": -0.1}, {"ligand": "I", "count": 2, "distances_Å": {"Si–I": 2.431}, "bond_order": 1.0, "relaxed_force_constant_N_per_m": 188, "ligand's_intrinsic_charge_e": -0.15}], "angles_degrees": {"H–Si–H": [112], "H–Si–I": [108], "I–Si–I": [112]}, "centre's_charge_e": {"intrinsic": 0.5, "Bader": 2.46}, "dipole_moment_D": 0.81, "highest_filled_level_eV": -7.76, "orbital_gap_eV": 6.26, "zero_point_energy_kJ_per_mol": 49.0, "entropy_at_298_K_J_per_mol_K": 326, "strongest_harmonic_infrared_bands_[cm⁻¹,km/mol]": [[402, 82], [789, 325], [922, 105], [2246, 54], [2265, 41]], "atoms_Å": "Si 0.000 0.000 0.000; H 1.064 -0.823 -0.610; H 0.408 1.413 0.136; I -0.463 -0.875 2.220; I -1.961 -0.096 -1.434"}}, {"species": "SiHI", "name": "hydridoiodosilicon", "formula": "HISi", "spin": "singlet", "spins_tried": ["singlet", "triplet"], "starts_relaxed": {"by the learned potential": 14, "by DFT, until clearly higher": 6}, "in_PBE0-D3(BJ)": {"bonds_to_the_centre": [{"ligand": "H", "count": 1, "distances_Å": {"Si–H": 1.526}, "bond_order": 0.97, "relaxed_force_constant_N_per_m": 236, "ligand's_intrinsic_charge_e": -0.11}, {"ligand": "I", "count": 1, "distances_Å": {"Si–I": 2.464}, "bond_order": 1.27, "relaxed_force_constant_N_per_m": 171, "ligand's_intrinsic_charge_e": -0.12}], "angles_degrees": {"H–Si–I": [93]}, "centre's_charge_e": {"intrinsic": 0.23, "Bader": 1.23}, "dipole_moment_D": 0.88, "highest_filled_level_eV": -6.84, "orbital_gap_eV": 3.65, "zero_point_energy_kJ_per_mol": 18.6, "entropy_at_298_K_J_per_mol_K": 271, "strongest_harmonic_infrared_bands_[cm⁻¹,km/mol]": [[353, 47], [731, 38], [2031, 206]], "atoms_Å": "Si 0.000 0.000 0.000; H 1.191 -0.872 0.385; I -0.154 1.010 2.242"}}, {"species": "HI", "name": "hydrogen iodide", "formula": "HI", "smiles": "I", "spin": "singlet"}], "run_times": ["search over shapes, conformers and spins, with the learned potential OrbMol-v2, 3 runs (2 to 5 atoms): 10 to 18 s each on 4 vCPUs (AMD EPYC, Intel Xeon).", "PBE0-D3(BJ) relaxations and vibrations, in the DFT code, 3 runs (2 to 5 atoms): 9 to 158 s each on 4 vCPUs (AMD EPYC).", "single points in four functionals, with PBE0's charges and bond orders, in the DFT code, 5 runs (2 to 5 atoms): 8 to 49 s each on 4 vCPUs (AMD EPYC).", "PBE0 single points without and with spin–orbit coupling, in the DFT code, 5 runs (2 to 5 atoms): 3 to 5 s each on 4 vCPUs (AMD EPYC).", "CCSD(T) in a triple-zeta basis, and MP2 in a quadruple-zeta one, in the DFT code, 3 runs (5 atoms): 12 to 17 s each on 8 vCPUs (AMD EPYC).", "CCSD(T) in a triple-zeta basis, and MP2 in a quadruple-zeta one, in the DFT code, 2 runs (2 to 3 atoms): 3 to 8 s each on 4 vCPUs (AMD EPYC).", "search for the saddle point, with the learned potential OrbMol-v2 (5 atoms): 43 s on 4 vCPUs (AMD EPYC).", "PBE0-D3(BJ) saddle search and vibrations, in the DFT code (5 atoms): 129 s on 4 vCPUs (AMD EPYC).", "ωB97M-V saddle search, relaxations and vibrations, in the DFT code (5 atoms): 310 s on 8 vCPUs (AMD EPYC)."]}